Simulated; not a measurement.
{"material": "amorphous La₀.₉Zr₀.₁O₁.₅₅ on GaN", "family": "amorphous insulators on GaN and silicon carbide", "design": {"channel": "GaN", "host": "La", "guest": "Zr", "share": 0.1, "nitrogen": 0}, "what": "one periodic stack of partly crystallised La₀.₉Zr₀.₁O₁.₅₅ and GaN(0001), with two interfaces", "formula": "Ga120La34Zr4H18N120O68", "method": "Quenched from the melt with the learned potential PET-MAD, and partly relaxed in r²SCAN with the channel's inner planes held. The barriers use this stack's line-up, HSE06 edges for the channel, and dielectric-dependent PBE0 edges for the vibrating glass. The channel is two mirrored halves, whose backs are capped with hydrogen and face each other across a gap.", "check_against_measurements": {"summary": "Barriers for holes were compared with 18 photoemission values from three groups, mostly of simple oxides on GaN. A change of insulator within one group's values was 0.63 eV off, against 1.03 eV for predicting no change, but among the metal oxides alone it was hardly better than predicting no change. Barriers for electrons failed the same check (1.6 eV off, no better than no change), and oxynitrides, the interface's own dipole and the other properties are unchecked.", "properties": {"barrier for holes": {"bar": "missed, with an error in a change of 0.63 eV, where 0.5 was allowed and predicting no change gives 1.03", "least_change_taken_as_resolved": "0.65 eV"}}, "failed": {"barrier for electrons": "an error in a change of 1.63 eV, against a bar of 0.50 and 1.60 for predicting no change"}}, "known_limit": "Against 12 measured cases on GaN and SiC, ten of this method's conduction edges were within about 0.8 eV, as often high as low. MgO's was about 3 eV too low, and that of an oxide of Al and Ti 1.5 eV too high. So a change in the barrier for electrons between insulators was no better than predicting none.", "caveats": ["By our own rule, a cell is partly crystallised if its cations' strongest Bragg peak is over half a perfect crystal's. Glassy ones have 0.15 to 0.4 of it, and some lie between.", "The hybrid's gaps of these glasses can miss those of real films by about 2 eV either way. Silica's is 9.9 eV against a measured 8.9 (Afanas'ev and Stesmans, 2000), and MgO's barriers on GaN are 2.3 eV for holes and 0.1 for electrons, against a measured 1.2 and 2.8 (Supardan and colleagues, 2019)."], "against_photoemission": "This very pair wasn't compared. In the check's La₂O₃ on GaN, the barrier for holes is 0.97 eV below one group's measured value. This design may miss by another amount.", "quench_ps": 13.8, "partly_crystallised": true, "strongest_bragg_peak_of_the_cations": 0.507, "barriers_ev": {"electrons": 2.172, "holes": -0.211}, "r2scan_gap_at_one_k_point_ev": 1.567, "largest_force_left_ev_angstrom": 0.064, "structure_from_learned_potential": {"lattice_angstrom": [[9.567, 5.524, 0.0], [-9.567, 5.524, 0.0], [0.0, 0.0, 47.428]], "sites_fractional": [["Ga", 0.0032, 0.4975, 0.5844], ["Ga", 0.1676, 0.8324, 0.5948], ["Ga", 0.0046, 0.9989, 0.5917], ["Ga", 0.1661, 0.3272, 0.5922], ["Ga", 0.3359, 0.6579, 0.5911], ["Ga", 0.3404, 0.1633, 0.5937], ["Ga", 0.5036, 0.4989, 0.5918], ["Ga", 0.6657, 0.8319, 0.5814], ["Ga", 0.4906, 0.9844, 0.5906], ["Ga", 0.6655, 0.3303, 0.5834], ["Ga", 0.836, 0.672, 0.5936], ["Ga", 0.8327, 0.162, 0.5938], ["N", 0.1696, 0.6657, 0.5786], ["N", 0.331, 0.9944, 0.5778], ["N", 0.1723, 0.164, 0.5785], ["N", 0.3345, 0.4914, 0.5775], ["N", 0.4964, 0.8249, 0.5753], ["N", 0.501, 0.3325, 0.5771], ["N", 0.6686, 0.6649, 0.5772], ["N", 0.835, 0.0002, 0.5775], ["N", 0.6636, 0.1607, 0.5789], ["N", 0.8347, 0.5008, 0.5791], ["N", 0.0019, 0.8298, 0.5785], ["N", 0.9964, 0.3271, 0.5779], ["Ga", 0.1694, 0.6698, 0.5365], ["Ga", 0.332, 0.9996, 0.5372], ["Ga", 0.1682, 0.1665, 0.5374], ["Ga", 0.3332, 0.4985, 0.5368], ["Ga", 0.4975, 0.8323, 0.5347], ["Ga", 0.4967, 0.3324, 0.5358], ["Ga", 0.6666, 0.6638, 0.5357], ["Ga", 0.8365, 0.0024, 0.5358], ["Ga", 0.6663, 0.1634, 0.5363], ["Ga", 0.834, 0.5022, 0.5354], ["Ga", 0.0013, 0.8335, 0.5375], ["Ga", 0.0002, 0.3308, 0.5362], ["N", 0.0, 0.5, 0.5233], ["N", 0.1667, 0.8333, 0.5233], ["N", 0.0, 0.0, 0.5233], ["N", 0.1667, 0.3333, 0.5233], ["N", 0.3333, 0.6667, 0.5233], ["N", 0.3333, 0.1667, 0.5233], ["N", 0.5, 0.5, 0.5233], ["N", 0.6667, 0.8333, 0.5233], ["N", 0.5, 0.0, 0.5233], ["N", 0.6667, 0.3333, 0.5233], ["N", 0.8333, 0.6667, 0.5233], ["N", 0.8333, 0.1667, 0.5233], ["Ga", 0.0, 0.5, 0.4821], ["Ga", 0.1667, 0.8333, 0.4821], ["Ga", 0.0, 0.0, 0.4821], ["Ga", 0.1667, 0.3333, 0.4821], ["Ga", 0.3333, 0.6667, 0.4821], ["Ga", 0.3333, 0.1667, 0.4821], ["Ga", 0.5, 0.5, 0.4821], ["Ga", 0.6667, 0.8333, 0.4821], ["Ga", 0.5, 0.0, 0.4821], ["Ga", 0.6667, 0.3333, 0.4821], ["Ga", 0.8333, 0.6667, 0.4821], ["Ga", 0.8333, 0.1667, 0.4821], ["N", 0.1667, 0.6667, 0.4686], ["N", 0.3333, 1.0, 0.4686], ["N", 0.1667, 0.1667, 0.4686], ["N", 0.3333, 0.5, 0.4686], ["N", 0.5, 0.8333, 0.4686], ["N", 0.5, 0.3333, 0.4686], ["N", 0.6667, 0.6667, 0.4686], ["N", 0.8333, 1.0, 0.4686], ["N", 0.6667, 0.1667, 0.4686], ["N", 0.8333, 0.5, 0.4686], ["N", 0.0, 0.8333, 0.4686], ["N", 1.0, 0.3333, 0.4686], ["Ga", 0.1667, 0.6667, 0.4273], ["Ga", 0.3333, 1.0, 0.4273], ["Ga", 0.1667, 0.1667, 0.4273], ["Ga", 0.3333, 0.5, 0.4273], ["Ga", 0.5, 0.8333, 0.4273], ["Ga", 0.5, 0.3333, 0.4273], ["Ga", 0.6667, 0.6667, 0.4273], ["Ga", 0.8333, 1.0, 0.4273], ["Ga", 0.6667, 0.1667, 0.4273], ["Ga", 0.8333, 0.5, 0.4273], ["Ga", 0.0, 0.8333, 0.4273], ["Ga", 1.0, 0.3333, 0.4273], ["N", 0.0, 0.5, 0.4138], ["N", 0.1667, 0.8333, 0.4138], ["N", 0.0, 0.0, 0.4138], ["N", 0.1667, 0.3333, 0.4138], ["N", 0.3333, 0.6667, 0.4138], ["N", 0.3333, 0.1667, 0.4138], ["N", 0.5, 0.5, 0.4138], ["N", 0.6667, 0.8333, 0.4138], ["N", 0.5, 0.0, 0.4138], ["N", 0.6667, 0.3333, 0.4138], ["N", 0.8333, 0.6667, 0.4138], ["N", 0.8333, 0.1667, 0.4138], ["Ga", 0.0, 0.5, 0.3725], ["Ga", 0.1667, 0.8333, 0.3725], ["Ga", 0.0, 0.0, 0.3725], ["Ga", 0.1667, 0.3333, 0.3725], ["Ga", 0.3333, 0.6667, 0.3725], ["Ga", 0.3333, 0.1667, 0.3725], ["Ga", 0.5, 0.5, 0.3725], ["Ga", 0.6667, 0.8333, 0.3725], ["Ga", 0.5, 0.0, 0.3725], ["Ga", 0.6667, 0.3333, 0.3725], ["Ga", 0.8333, 0.6667, 0.3725], ["Ga", 0.8333, 0.1667, 0.3725], ["N", 0.1667, 0.6667, 0.359], ["N", 0.3333, 1.0, 0.359], ["N", 0.1667, 0.1667, 0.359], ["N", 0.3333, 0.5, 0.359], ["N", 0.5, 0.8333, 0.359], ["N", 0.5, 0.3333, 0.359], ["N", 0.6667, 0.6667, 0.359], ["N", 0.8333, 1.0, 0.359], ["N", 0.6667, 0.1667, 0.359], ["N", 0.8333, 0.5, 0.359], ["N", 0.0, 0.8333, 0.359], ["N", 1.0, 0.3333, 0.359], ["H", 0.3333, 1.0, 0.3375], ["H", 0.1667, 0.1667, 0.3375], ["H", 0.3333, 0.5, 0.3375], ["H", 0.5, 0.8333, 0.3375], ["H", 0.6667, 0.6667, 0.3375], ["H", 0.6667, 0.1667, 0.3375], ["H", 0.8333, 0.5, 0.3375], ["H", 0.0, 0.8333, 0.3375], ["H", 1.0, 0.3333, 0.3375], ["Ga", 0.9906, 0.4976, 0.0007], ["Ga", 0.1659, 0.8273, 0.9996], ["Ga", 0.9927, 0.9927, 0.9992], ["Ga", 0.1675, 0.3476, 0.0], ["Ga", 0.3377, 0.672, 0.0006], ["Ga", 0.331, 0.1605, 0.9987], ["Ga", 0.4955, 0.4934, 0.9974], ["Ga", 0.6633, 0.8334, 0.0009], ["Ga", 0.5124, 0.0092, 0.0], ["Ga", 0.6633, 0.3332, 0.9999], ["Ga", 0.8282, 0.664, 0.0114], ["Ga", 0.8391, 0.1626, 0.0005], ["N", 0.1634, 0.6613, 0.0135], ["N", 0.3335, 0.9959, 0.0125], ["N", 0.1622, 0.1674, 0.0106], ["N", 0.3384, 0.5047, 0.0136], ["N", 0.5019, 0.8386, 0.0145], ["N", 0.4944, 0.329, 0.0131], ["N", 0.6594, 0.6625, 0.0135], ["N", 0.8322, 0.9949, 0.0145], ["N", 0.6767, 0.1741, 0.0139], ["N", 0.827, 0.4969, 0.0158], ["N", 0.0004, 0.8315, 0.014], ["N", 0.9976, 0.3349, 0.014], ["Ga", 0.1666, 0.6659, 0.0546], ["Ga", 0.3342, 0.9999, 0.0542], ["Ga", 0.1667, 0.1675, 0.0536], ["Ga", 0.3341, 0.5006, 0.0546], ["Ga", 0.4998, 0.8344, 0.0551], ["Ga", 0.4992, 0.3329, 0.0543], ["Ga", 0.6619, 0.6658, 0.0559], ["Ga", 0.8334, 0.9997, 0.0552], ["Ga", 0.6681, 0.1675, 0.0548], ["Ga", 0.8327, 0.4963, 0.0567], ["Ga", 0.0035, 0.8364, 0.0561], ["Ga", 0.9997, 0.3332, 0.055], ["N", 0.0, 0.5, 0.0683], ["N", 0.1667, 0.8333, 0.0683], ["N", 0.0, 0.0, 0.0683], ["N", 0.1667, 0.3333, 0.0683], ["N", 0.3333, 0.6667, 0.0683], ["N", 0.3333, 0.1667, 0.0683], ["N", 0.5, 0.5, 0.0683], ["N", 0.6667, 0.8333, 0.0683], ["N", 0.5, 0.0, 0.0683], ["N", 0.6667, 0.3333, 0.0683], ["N", 0.8333, 0.6667, 0.0683], ["N", 0.8333, 0.1667, 0.0683], ["Ga", 0.0, 0.5, 0.1095], ["Ga", 0.1667, 0.8333, 0.1095], ["Ga", 0.0, 0.0, 0.1095], ["Ga", 0.1667, 0.3333, 0.1095], ["Ga", 0.3333, 0.6667, 0.1095], ["Ga", 0.3333, 0.1667, 0.1095], ["Ga", 0.5, 0.5, 0.1095], ["Ga", 0.6667, 0.8333, 0.1095], ["Ga", 0.5, 0.0, 0.1095], ["Ga", 0.6667, 0.3333, 0.1095], ["Ga", 0.8333, 0.6667, 0.1095], ["Ga", 0.8333, 0.1667, 0.1095], ["N", 0.1667, 0.6667, 0.123], ["N", 0.3333, 1.0, 0.123], ["N", 0.1667, 0.1667, 0.123], ["N", 0.3333, 0.5, 0.123], ["N", 0.5, 0.8333, 0.123], ["N", 0.5, 0.3333, 0.123], ["N", 0.6667, 0.6667, 0.123], ["N", 0.8333, 1.0, 0.123], ["N", 0.6667, 0.1667, 0.123], ["N", 0.8333, 0.5, 0.123], ["N", 0.0, 0.8333, 0.123], ["N", 1.0, 0.3333, 0.123], ["Ga", 0.1667, 0.6667, 0.1643], ["Ga", 0.3333, 1.0, 0.1643], ["Ga", 0.1667, 0.1667, 0.1643], ["Ga", 0.3333, 0.5, 0.1643], ["Ga", 0.5, 0.8333, 0.1643], ["Ga", 0.5, 0.3333, 0.1643], ["Ga", 0.6667, 0.6667, 0.1643], ["Ga", 0.8333, 1.0, 0.1643], ["Ga", 0.6667, 0.1667, 0.1643], ["Ga", 0.8333, 0.5, 0.1643], ["Ga", 0.0, 0.8333, 0.1643], ["Ga", 1.0, 0.3333, 0.1643], ["N", 0.0, 0.5, 0.1778], ["N", 0.1667, 0.8333, 0.1778], ["N", 0.0, 0.0, 0.1778], ["N", 0.1667, 0.3333, 0.1778], ["N", 0.3333, 0.6667, 0.1778], ["N", 0.3333, 0.1667, 0.1778], ["N", 0.5, 0.5, 0.1778], ["N", 0.6667, 0.8333, 0.1778], ["N", 0.5, 0.0, 0.1778], ["N", 0.6667, 0.3333, 0.1778], ["N", 0.8333, 0.6667, 0.1778], ["N", 0.8333, 0.1667, 0.1778], ["Ga", 0.0, 0.5, 0.219], ["Ga", 0.1667, 0.8333, 0.219], ["Ga", 0.0, 0.0, 0.219], ["Ga", 0.1667, 0.3333, 0.219], ["Ga", 0.3333, 0.6667, 0.219], ["Ga", 0.3333, 0.1667, 0.219], ["Ga", 0.5, 0.5, 0.219], ["Ga", 0.6667, 0.8333, 0.219], ["Ga", 0.5, 0.0, 0.219], ["Ga", 0.6667, 0.3333, 0.219], ["Ga", 0.8333, 0.6667, 0.219], ["Ga", 0.8333, 0.1667, 0.219], ["N", 0.1667, 0.6667, 0.2325], ["N", 0.3333, 1.0, 0.2325], ["N", 0.1667, 0.1667, 0.2325], ["N", 0.3333, 0.5, 0.2325], ["N", 0.5, 0.8333, 0.2325], ["N", 0.5, 0.3333, 0.2325], ["N", 0.6667, 0.6667, 0.2325], ["N", 0.8333, 1.0, 0.2325], ["N", 0.6667, 0.1667, 0.2325], ["N", 0.8333, 0.5, 0.2325], ["N", 0.0, 0.8333, 0.2325], ["N", 1.0, 0.3333, 0.2325], ["H", 0.3333, 1.0, 0.254], ["H", 0.1667, 0.1667, 0.254], ["H", 0.3333, 0.5, 0.254], ["H", 0.5, 0.8333, 0.254], ["H", 0.6667, 0.6667, 0.254], ["H", 0.6667, 0.1667, 0.254], ["H", 0.8333, 0.5, 0.254], ["H", 0.0, 0.8333, 0.254], ["H", 1.0, 0.3333, 0.254], ["O", 0.5411, 0.7739, 0.6784], ["O", 0.7333, 0.5962, 0.7442], ["La", 0.851, 0.1397, 0.7442], ["La", 0.6042, 0.1379, 0.6516], ["O", 0.6905, 0.0242, 0.9095], ["La", 0.8572, 0.3257, 0.8103], ["O", 0.1413, 0.8019, 0.9608], ["O", 0.5049, 0.6331, 0.8791], ["O", 0.7388, 0.8425, 0.8121], ["O", 0.6632, 0.352, 0.9616], ["O", 0.6895, 0.8602, 0.7327], ["Zr", 0.6804, 0.5232, 0.6604], ["O", 0.4209, 0.1946, 0.7431], ["O", 0.7352, 0.1, 0.69], ["La", 0.1561, 0.5333, 0.7272], ["O", 0.9724, 0.9549, 0.9602], ["O", 0.3479, 0.6372, 0.6281], ["O", 0.5925, 0.0592, 0.7421], ["O", 0.9303, 0.9893, 0.6839], ["O", 0.978, 0.0831, 0.9079], ["La", 0.2134, 0.2109, 0.7316], ["La", 0.0333, 0.2499, 0.8716], ["O", 0.4101, 0.1849, 0.8456], ["La", 0.3039, 0.9314, 0.7367], ["La", 0.5873, 0.1043, 0.8665], ["O", 0.8279, 0.2467, 0.8565], ["O", 0.9878, 0.0289, 0.7495], ["O", 0.7207, 0.5961, 0.8505], ["La", 0.7064, 0.6165, 0.8015], ["O", 0.0424, 0.5146, 0.7766], ["La", 0.1381, 0.5614, 0.9362], ["O", 0.6127, 0.1271, 0.8142], ["O", 0.8143, 0.6749, 0.6312], ["O", 0.0226, 0.5354, 0.8381], ["O", 0.5178, 0.4403, 0.6892], ["La", 0.2587, 0.4262, 0.796], ["La", 0.6169, 0.2657, 0.7173], ["O", 0.8114, 0.1457, 0.6316], ["O", 0.2943, 0.2829, 0.9005], ["O", 0.4698, 0.4412, 0.809], ["La", 0.4897, 0.2993, 0.9285], ["O", 0.7548, 0.6932, 0.6855], ["La", 0.5011, 0.6636, 0.9309], ["La", 0.4515, 0.2019, 0.7957], ["O", 0.6647, 0.829, 0.9624], ["O", 0.4494, 0.0075, 0.6882], ["La", 0.4478, 0.4139, 0.8591], ["Zr", 0.8911, 0.5502, 0.7571], ["La", 0.1476, 0.7284, 0.8065], ["La", 0.9988, 0.0166, 0.7996], ["La", 0.3236, 0.6802, 0.8601], ["O", 0.0492, 0.6929, 0.7313], ["La", 0.7691, 0.866, 0.6534], ["La", 0.7821, 0.2645, 0.9363], ["La", 0.2167, 0.0173, 0.8701], ["O", 0.3312, 0.7227, 0.9076], ["La", 0.337, 0.453, 0.6583], ["O", 0.5337, 0.4957, 0.6297], ["La", 0.9228, 0.8374, 0.7214], ["O", 0.3804, 0.1651, 0.6309], ["O", 0.2399, 0.847, 0.8493], ["O", 0.949, 0.7292, 0.7866], ["O", 0.4895, 0.9386, 0.6272], ["O", 0.9471, 0.1956, 0.7909], ["O", 0.4015, 0.0678, 0.9016], ["O", 0.1639, 0.9832, 0.7091], ["O", 0.321, 0.1415, 0.9596], ["O", 0.1739, 0.83, 0.633], ["O", 0.999, 0.6773, 0.9075], ["La", 0.9886, 0.2301, 0.6706], ["O", 0.2263, 0.1978, 0.7861], ["O", 0.9897, 0.9954, 0.6294], ["O", 0.8713, 0.1444, 0.962], ["O", 0.7629, 0.7829, 0.9145], ["O", 0.2427, 0.4199, 0.8465], ["O", 0.3677, 0.7663, 0.7221], ["O", 0.1691, 0.3869, 0.9618], ["O", 0.3464, 0.6798, 0.8073], ["O", 0.3542, 0.7006, 0.9625], ["O", 0.1863, 0.5248, 0.6799], ["Zr", 0.8053, 0.9712, 0.9337], ["O", 0.3259, 0.4685, 0.745], ["La", 0.5456, 0.9009, 0.8001], ["La", 0.9129, 0.7185, 0.9443], ["O", 0.7322, 0.4202, 0.7883], ["O", 0.9458, 0.4968, 0.9629], ["O", 0.5542, 0.0504, 0.9624], ["O", 0.7213, 0.373, 0.6674], ["La", 0.1456, 0.1902, 0.942], ["La", 0.3126, 0.7643, 0.6607], ["La", 0.5527, 0.6116, 0.7224], ["O", 0.2054, 0.2376, 0.681], ["O", 0.673, 0.3276, 0.8978], ["O", 0.549, 0.8808, 0.8494], ["O", 0.0394, 0.0511, 0.8477], ["La", 0.1762, 0.0332, 0.66], ["O", 0.4938, 0.4878, 0.9582], ["Zr", 0.5722, 0.9204, 0.7093], ["O", 0.991, 0.3915, 0.9045], ["La", 0.72, 0.8118, 0.8643], ["La", 0.3642, 0.9172, 0.9379], ["La", 0.8767, 0.5063, 0.8741], ["O", 0.8363, 0.3709, 0.7345], ["O", 0.3363, 0.9416, 0.7851], ["O", 0.1445, 0.3202, 0.6297], ["O", 0.0409, 0.2845, 0.7199]]}, "structure_after_r2scan": {"lattice_angstrom": [[9.567, 5.524, 0.0], [-9.567, 5.524, 0.0], [0.0, 0.0, 47.428]], "sites_fractional": [["Ga", 0.0035, 0.4995, 0.5854], ["Ga", 0.1671, 0.8368, 0.5953], ["Ga", 0.004, 0.0006, 0.5922], ["Ga", 0.1664, 0.3302, 0.593], ["Ga", 0.335, 0.6612, 0.5917], ["Ga", 0.3401, 0.1659, 0.594], ["Ga", 0.503, 0.5011, 0.5923], ["Ga", 0.6642, 0.8322, 0.5827], ["Ga", 0.4919, 0.9882, 0.5915], ["Ga", 0.6651, 0.3329, 0.5841], ["Ga", 0.8356, 0.6764, 0.5936], ["Ga", 0.8325, 0.1654, 0.5945], ["N", 0.1684, 0.6683, 0.5787], ["N", 0.3322, 0.9974, 0.578], ["N", 0.172, 0.1668, 0.5787], ["N", 0.3344, 0.495, 0.5778], ["N", 0.4965, 0.8281, 0.5757], ["N", 0.5008, 0.3353, 0.5771], ["N", 0.6673, 0.6661, 0.5768], ["N", 0.8335, 0.0017, 0.578], ["N", 0.6642, 0.1638, 0.5787], ["N", 0.835, 0.5035, 0.5793], ["N", 0.0019, 0.8329, 0.5782], ["N", 0.9966, 0.3294, 0.5779], ["Ga", 0.1691, 0.6701, 0.537], ["Ga", 0.3322, 0.9998, 0.5376], ["Ga", 0.1683, 0.167, 0.5379], ["Ga", 0.3332, 0.4989, 0.5374], ["Ga", 0.4977, 0.8327, 0.5353], ["Ga", 0.4968, 0.3328, 0.5362], ["Ga", 0.6664, 0.6644, 0.536], ["Ga", 0.836, 0.0023, 0.5365], ["Ga", 0.6662, 0.1639, 0.5368], ["Ga", 0.8342, 0.5025, 0.536], ["Ga", 0.0015, 0.834, 0.5377], ["Ga", 0.0002, 0.3312, 0.5367], ["N", 0.0, 0.5, 0.5233], ["N", 0.1667, 0.8333, 0.5233], ["N", 0.0, 0.0, 0.5233], ["N", 0.1667, 0.3333, 0.5233], ["N", 0.3333, 0.6667, 0.5233], ["N", 0.3333, 0.1667, 0.5233], ["N", 0.5, 0.5, 0.5233], ["N", 0.6667, 0.8333, 0.5233], ["N", 0.5, 0.0, 0.5233], ["N", 0.6667, 0.3333, 0.5233], ["N", 0.8333, 0.6667, 0.5233], ["N", 0.8333, 0.1667, 0.5233], ["Ga", 0.0, 0.5, 0.4821], ["Ga", 0.1667, 0.8333, 0.4821], ["Ga", 0.0, 0.0, 0.4821], ["Ga", 0.1667, 0.3333, 0.4821], ["Ga", 0.3333, 0.6667, 0.4821], ["Ga", 0.3333, 0.1667, 0.4821], ["Ga", 0.5, 0.5, 0.4821], ["Ga", 0.6667, 0.8333, 0.4821], ["Ga", 0.5, 0.0, 0.4821], ["Ga", 0.6667, 0.3333, 0.4821], ["Ga", 0.8333, 0.6667, 0.4821], ["Ga", 0.8333, 0.1667, 0.4821], ["N", 0.1667, 0.6667, 0.4686], ["N", 0.3333, 1.0, 0.4686], ["N", 0.1667, 0.1667, 0.4686], ["N", 0.3333, 0.5, 0.4686], ["N", 0.5, 0.8333, 0.4686], ["N", 0.5, 0.3333, 0.4686], ["N", 0.6667, 0.6667, 0.4686], ["N", 0.8333, 1.0, 0.4686], ["N", 0.6667, 0.1667, 0.4686], ["N", 0.8333, 0.5, 0.4686], ["N", 0.0, 0.8333, 0.4686], ["N", 1.0, 0.3333, 0.4686], ["Ga", 0.1667, 0.6667, 0.4273], ["Ga", 0.3333, 1.0, 0.4273], ["Ga", 0.1667, 0.1667, 0.4273], ["Ga", 0.3333, 0.5, 0.4273], ["Ga", 0.5, 0.8333, 0.4273], ["Ga", 0.5, 0.3333, 0.4273], ["Ga", 0.6667, 0.6667, 0.4273], ["Ga", 0.8333, 1.0, 0.4273], ["Ga", 0.6667, 0.1667, 0.4273], ["Ga", 0.8333, 0.5, 0.4273], ["Ga", 0.0, 0.8333, 0.4273], ["Ga", 1.0, 0.3333, 0.4273], ["N", 0.0, 0.5, 0.4138], ["N", 0.1667, 0.8333, 0.4138], ["N", 0.0, 0.0, 0.4138], ["N", 0.1667, 0.3333, 0.4138], ["N", 0.3333, 0.6667, 0.4138], ["N", 0.3333, 0.1667, 0.4138], ["N", 0.5, 0.5, 0.4138], ["N", 0.6667, 0.8333, 0.4138], ["N", 0.5, 0.0, 0.4138], ["N", 0.6667, 0.3333, 0.4138], ["N", 0.8333, 0.6667, 0.4138], ["N", 0.8333, 0.1667, 0.4138], ["Ga", 0.0, 0.5, 0.3725], ["Ga", 0.1667, 0.8333, 0.3725], ["Ga", 0.0, 0.0, 0.3725], ["Ga", 0.1667, 0.3333, 0.3725], ["Ga", 0.3333, 0.6667, 0.3725], ["Ga", 0.3333, 0.1667, 0.3725], ["Ga", 0.5, 0.5, 0.3725], ["Ga", 0.6667, 0.8333, 0.3725], ["Ga", 0.5, 0.0, 0.3725], ["Ga", 0.6667, 0.3333, 0.3725], ["Ga", 0.8333, 0.6667, 0.3725], ["Ga", 0.8333, 0.1667, 0.3725], ["N", 0.1667, 0.6667, 0.359], ["N", 0.3333, 1.0, 0.359], ["N", 0.1667, 0.1667, 0.359], ["N", 0.3333, 0.5, 0.359], ["N", 0.5, 0.8333, 0.359], ["N", 0.5, 0.3333, 0.359], ["N", 0.6667, 0.6667, 0.359], ["N", 0.8333, 1.0, 0.359], ["N", 0.6667, 0.1667, 0.359], ["N", 0.8333, 0.5, 0.359], ["N", 0.0, 0.8333, 0.359], ["N", 1.0, 0.3333, 0.359], ["H", 0.3333, 1.0, 0.3375], ["H", 0.1667, 0.1667, 0.3375], ["H", 0.3333, 0.5, 0.3375], ["H", 0.5, 0.8333, 0.3375], ["H", 0.6667, 0.6667, 0.3375], ["H", 0.6667, 0.1667, 0.3375], ["H", 0.8333, 0.5, 0.3375], ["H", 0.0, 0.8333, 0.3375], ["H", 1.0, 0.3333, 0.3375], ["Ga", 0.9913, 0.4974, 0.0007], ["Ga", 0.1646, 0.8282, 0.9996], ["Ga", 0.9956, 0.9975, 0.9986], ["Ga", 0.1699, 0.3503, 0.0012], ["Ga", 0.3376, 0.6735, 0.0004], ["Ga", 0.3303, 0.1645, 0.9979], ["Ga", 0.4979, 0.4991, 0.9974], ["Ga", 0.6658, 0.8377, 0.0005], ["Ga", 0.5116, 0.0089, 0.999], ["Ga", 0.6638, 0.3343, 0.9993], ["Ga", 0.8298, 0.6662, 0.0115], ["Ga", 0.8397, 0.1654, 0.9997], ["N", 0.1633, 0.6627, 0.0138], ["N", 0.3336, 0.9986, 0.0121], ["N", 0.1634, 0.1704, 0.0114], ["N", 0.3414, 0.5088, 0.0143], ["N", 0.5033, 0.8406, 0.0144], ["N", 0.4955, 0.3322, 0.0128], ["N", 0.6622, 0.6669, 0.0137], ["N", 0.8343, 0.9988, 0.0144], ["N", 0.676, 0.1742, 0.0135], ["N", 0.8274, 0.4984, 0.0158], ["N", 0.0008, 0.8347, 0.0142], ["N", 0.9976, 0.3353, 0.0145], ["Ga", 0.1666, 0.6659, 0.0544], ["Ga", 0.3345, 0.0005, 0.0536], ["Ga", 0.1667, 0.1677, 0.0534], ["Ga", 0.3348, 0.5015, 0.0547], ["Ga", 0.5001, 0.8348, 0.0547], ["Ga", 0.499, 0.3332, 0.0538], ["Ga", 0.6617, 0.6663, 0.0555], ["Ga", 0.8336, 0.0003, 0.0547], ["Ga", 0.6681, 0.1674, 0.0542], ["Ga", 0.8325, 0.4963, 0.0564], ["Ga", 0.0037, 0.8371, 0.0558], ["Ga", 0.9993, 0.3329, 0.0549], ["N", 0.0, 0.5, 0.0683], ["N", 0.1667, 0.8333, 0.0683], ["N", 0.0, 0.0, 0.0683], ["N", 0.1667, 0.3333, 0.0683], ["N", 0.3333, 0.6667, 0.0683], ["N", 0.3333, 0.1667, 0.0683], ["N", 0.5, 0.5, 0.0683], ["N", 0.6667, 0.8333, 0.0683], ["N", 0.5, 0.0, 0.0683], ["N", 0.6667, 0.3333, 0.0683], ["N", 0.8333, 0.6667, 0.0683], ["N", 0.8333, 0.1667, 0.0683], ["Ga", 0.0, 0.5, 0.1095], ["Ga", 0.1667, 0.8333, 0.1095], ["Ga", 0.0, 0.0, 0.1095], ["Ga", 0.1667, 0.3333, 0.1095], ["Ga", 0.3333, 0.6667, 0.1095], ["Ga", 0.3333, 0.1667, 0.1095], ["Ga", 0.5, 0.5, 0.1095], ["Ga", 0.6667, 0.8333, 0.1095], ["Ga", 0.5, 0.0, 0.1095], ["Ga", 0.6667, 0.3333, 0.1095], ["Ga", 0.8333, 0.6667, 0.1095], ["Ga", 0.8333, 0.1667, 0.1095], ["N", 0.1667, 0.6667, 0.123], ["N", 0.3333, 1.0, 0.123], ["N", 0.1667, 0.1667, 0.123], ["N", 0.3333, 0.5, 0.123], ["N", 0.5, 0.8333, 0.123], ["N", 0.5, 0.3333, 0.123], ["N", 0.6667, 0.6667, 0.123], ["N", 0.8333, 1.0, 0.123], ["N", 0.6667, 0.1667, 0.123], ["N", 0.8333, 0.5, 0.123], ["N", 0.0, 0.8333, 0.123], ["N", 1.0, 0.3333, 0.123], ["Ga", 0.1667, 0.6667, 0.1643], ["Ga", 0.3333, 1.0, 0.1643], ["Ga", 0.1667, 0.1667, 0.1643], ["Ga", 0.3333, 0.5, 0.1643], ["Ga", 0.5, 0.8333, 0.1643], ["Ga", 0.5, 0.3333, 0.1643], ["Ga", 0.6667, 0.6667, 0.1643], ["Ga", 0.8333, 1.0, 0.1643], ["Ga", 0.6667, 0.1667, 0.1643], ["Ga", 0.8333, 0.5, 0.1643], ["Ga", 0.0, 0.8333, 0.1643], ["Ga", 1.0, 0.3333, 0.1643], ["N", 0.0, 0.5, 0.1778], ["N", 0.1667, 0.8333, 0.1778], ["N", 0.0, 0.0, 0.1778], ["N", 0.1667, 0.3333, 0.1778], ["N", 0.3333, 0.6667, 0.1778], ["N", 0.3333, 0.1667, 0.1778], ["N", 0.5, 0.5, 0.1778], ["N", 0.6667, 0.8333, 0.1778], ["N", 0.5, 0.0, 0.1778], ["N", 0.6667, 0.3333, 0.1778], ["N", 0.8333, 0.6667, 0.1778], ["N", 0.8333, 0.1667, 0.1778], ["Ga", 0.0, 0.5, 0.219], ["Ga", 0.1667, 0.8333, 0.219], ["Ga", 0.0, 0.0, 0.219], ["Ga", 0.1667, 0.3333, 0.219], ["Ga", 0.3333, 0.6667, 0.219], ["Ga", 0.3333, 0.1667, 0.219], ["Ga", 0.5, 0.5, 0.219], ["Ga", 0.6667, 0.8333, 0.219], ["Ga", 0.5, 0.0, 0.219], ["Ga", 0.6667, 0.3333, 0.219], ["Ga", 0.8333, 0.6667, 0.219], ["Ga", 0.8333, 0.1667, 0.219], ["N", 0.1667, 0.6667, 0.2325], ["N", 0.3333, 1.0, 0.2325], ["N", 0.1667, 0.1667, 0.2325], ["N", 0.3333, 0.5, 0.2325], ["N", 0.5, 0.8333, 0.2325], ["N", 0.5, 0.3333, 0.2325], ["N", 0.6667, 0.6667, 0.2325], ["N", 0.8333, 1.0, 0.2325], ["N", 0.6667, 0.1667, 0.2325], ["N", 0.8333, 0.5, 0.2325], ["N", 0.0, 0.8333, 0.2325], ["N", 1.0, 0.3333, 0.2325], ["H", 0.3333, 1.0, 0.254], ["H", 0.1667, 0.1667, 0.254], ["H", 0.3333, 0.5, 0.254], ["H", 0.5, 0.8333, 0.254], ["H", 0.6667, 0.6667, 0.254], ["H", 0.6667, 0.1667, 0.254], ["H", 0.8333, 0.5, 0.254], ["H", 0.0, 0.8333, 0.254], ["H", 1.0, 0.3333, 0.254], ["O", 0.5403, 0.7959, 0.6799], ["O", 0.7312, 0.6271, 0.7452], ["La", 0.8453, 0.1667, 0.7454], ["La", 0.6016, 0.1597, 0.6518], ["O", 0.7113, 0.0336, 0.9073], ["La", 0.8627, 0.3621, 0.8112], ["O", 0.1334, 0.802, 0.9615], ["O", 0.5022, 0.6688, 0.8796], ["O", 0.734, 0.8819, 0.8128], ["O", 0.6632, 0.3512, 0.9614], ["O", 0.6848, 0.8894, 0.7336], ["Zr", 0.6836, 0.549, 0.6609], ["O", 0.4197, 0.2264, 0.7434], ["O", 0.7296, 0.1286, 0.6909], ["La", 0.1525, 0.564, 0.728], ["O", 0.9777, 0.9642, 0.9601], ["O", 0.349, 0.6547, 0.6287], ["O", 0.5813, 0.0795, 0.7429], ["O", 0.9302, 0.0248, 0.6838], ["O", 0.9913, 0.0776, 0.906], ["La", 0.2116, 0.2432, 0.7327], ["La", 0.0289, 0.2682, 0.8706], ["O", 0.414, 0.223, 0.8463], ["La", 0.3017, 0.9617, 0.7374], ["La", 0.5825, 0.1423, 0.8648], ["O", 0.8296, 0.2915, 0.8588], ["O", 0.9865, 0.0614, 0.7494], ["O", 0.7183, 0.6357, 0.8502], ["La", 0.7029, 0.6581, 0.801], ["O", 0.0434, 0.551, 0.7774], ["La", 0.1371, 0.5695, 0.9366], ["O", 0.6147, 0.1666, 0.8139], ["O", 0.8125, 0.689, 0.6305], ["O", 0.0288, 0.5739, 0.8398], ["O", 0.5217, 0.4675, 0.6898], ["La", 0.2573, 0.4635, 0.7967], ["La", 0.6138, 0.2957, 0.7174], ["O", 0.8128, 0.16, 0.6322], ["O", 0.301, 0.3074, 0.8998], ["O", 0.4679, 0.4793, 0.8091], ["La", 0.4936, 0.3191, 0.9288], ["O", 0.7593, 0.7229, 0.6852], ["La", 0.5019, 0.6846, 0.9308], ["La", 0.4463, 0.236, 0.7958], ["O", 0.6724, 0.8393, 0.9623], ["O", 0.4449, 0.0314, 0.6873], ["La", 0.4486, 0.4523, 0.8591], ["Zr", 0.8886, 0.5835, 0.7585], ["La", 0.1451, 0.7672, 0.8075], ["La", 0.9959, 0.0428, 0.7993], ["La", 0.3162, 0.7122, 0.8606], ["O", 0.0462, 0.724, 0.7323], ["La", 0.7694, 0.8979, 0.6543], ["La", 0.7837, 0.2677, 0.9335], ["La", 0.2162, 0.0606, 0.8713], ["O", 0.325, 0.743, 0.9086], ["La", 0.3395, 0.4774, 0.6595], ["O", 0.5302, 0.5036, 0.63], ["La", 0.9222, 0.867, 0.7223], ["O", 0.3838, 0.1745, 0.6309], ["O", 0.2286, 0.8802, 0.8514], ["O", 0.9501, 0.777, 0.7865], ["O", 0.5, 0.9539, 0.6282], ["O", 0.9378, 0.2207, 0.7916], ["O", 0.4078, 0.096, 0.9024], ["O", 0.1618, 0.0129, 0.7094], ["O", 0.3165, 0.1541, 0.9592], ["O", 0.1743, 0.8437, 0.6331], ["O", 0.9886, 0.6597, 0.9098], ["La", 0.9895, 0.2663, 0.6722], ["O", 0.2246, 0.2329, 0.7864], ["O", 0.9913, 0.0029, 0.6295], ["O", 0.8715, 0.1508, 0.9614], ["O", 0.765, 0.7865, 0.9145], ["O", 0.2376, 0.45, 0.8473], ["O", 0.3616, 0.7953, 0.7209], ["O", 0.1793, 0.4048, 0.9645], ["O", 0.3435, 0.7168, 0.8076], ["O", 0.3525, 0.7118, 0.963], ["O", 0.1818, 0.5458, 0.6797], ["Zr", 0.8194, 0.9771, 0.9328], ["O", 0.3247, 0.5036, 0.7451], ["La", 0.5428, 0.9377, 0.8002], ["La", 0.9027, 0.7151, 0.9445], ["O", 0.7477, 0.4721, 0.7923], ["O", 0.9432, 0.4927, 0.9636], ["O", 0.5475, 0.0472, 0.9615], ["O", 0.7242, 0.3981, 0.6676], ["La", 0.1445, 0.217, 0.9395], ["La", 0.3122, 0.7852, 0.6617], ["La", 0.551, 0.6415, 0.7225], ["O", 0.2049, 0.2656, 0.6818], ["O", 0.6788, 0.3634, 0.8983], ["O", 0.5429, 0.9189, 0.8498], ["O", 0.033, 0.0764, 0.8473], ["La", 0.1761, 0.0611, 0.6612], ["O", 0.5056, 0.5097, 0.9586], ["Zr", 0.5681, 0.9478, 0.7099], ["O", 0.0165, 0.359, 0.9129], ["La", 0.7154, 0.8543, 0.8644], ["La", 0.3521, 0.9332, 0.9371], ["La", 0.8603, 0.5457, 0.871], ["O", 0.8253, 0.3987, 0.7379], ["O", 0.3314, 0.9795, 0.7859], ["O", 0.1479, 0.3344, 0.6302], ["O", 0.0366, 0.3173, 0.7208]]}, "definitions": "The barrier for holes is the channel's valence edge less the insulator's, and that for electrons is the insulator's conduction edge less the channel's. By our own rule, the glass's valence edge passes over one filled level for every 20 anions, which in oxides usually puts it 0.2 to 0.7 eV under the highest, and with nitrogen can put it further. Its conduction edge passes over up to as many empty levels that are spread over fewer than ten atoms.", "run_times": ["r²SCAN and HSE06 on the channel's crystal (4 atoms): 11 s on 16 vCPUs (Intel Xeon).", "melt, quench and vibrations of the glass with PET-MAD, 6 runs (92 atoms): 1,346 to 2,226 s each on 4 vCPUs (AMD EPYC).", "r²SCAN relaxation of the glass in the DFT code, 6 runs (92 atoms): 296 to 988 s each on 16 vCPUs (AMD EPYC, Intel Xeon).", "levels of the glass in the DFT code, once with HSE06 and twice with dielectric-dependent PBE0, 6 runs (92 atoms): 270 to 587 s each on 16 vCPUs (AMD EPYC, Intel Xeon).", "melt and quench of the insulator on the channel with PET-MAD, 10 runs (274 atoms): 1,052 to 1,967 s each on 16 vCPUs (AMD EPYC).", "r²SCAN relaxation of the stack in the DFT code, 10 runs (364 atoms): 692 to 1,546 s each on 16 vCPUs (AMD EPYC, Intel Xeon)."]}